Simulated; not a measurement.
{"formula": "EuSe", "space_group": "Fm-3m", "property": "a first look at the phonon spectrum and its stability", "method": {"name": "harmonic phonons in a learned potential, starting from the crystal as relaxed in r²SCAN+rVV10", "program": "the learned potential PET-OMat", "settings": {"potential": "PET-OMat"}, "run_in": "PET-OMat", "by_quantity": ["standard entropy: PET-OMat, harmonic, on a structure that the potential relaxed and DFT didn't, at 298 K", "heat capacity: PET-OMat, harmonic, at constant volume, on a structure that the potential relaxed and DFT didn't, at 298 K", "highest phonon at Γ without LO–TO splitting: PET-OMat, harmonic, on a structure that the potential relaxed and DFT didn't"], "in_general": "The potential, and not DFT, relaxes the crystal. Force constants come from moving each atom in a supercell. A potential has no electric fields or spins, so the LO–TO splitting is missing. In PET-MAD, 14 of 217 non-magnetic crystals known at room temperature have imaginary modes, and nine in ten of the stable ones' entropies lie within 8% of measured ones (CRC Handbook; Robie and Hemingway, 1995). The potential gives the forces, and no DFT is run. Our own scripts relax the crystal, and find the force constants and frequencies at the calculated wavevectors. phonopy interpolates, and the scripts sum over its modes.", "caveats": ["The ground state's runs didn't search the filling of the open d or f shell, so a state of lower energy, perhaps with a gap, may have been missed."]}, "notes": ["Dispersion: every mode's frequency in cm⁻¹ along three lines from Γ, in the reciprocal axes of the conventional cell, up to the wave that doubles the primitive cell. A point with * is interpolated."], "values": {"has_no_imaginary_phonon_by_a_learned_potential": true, "lowest_optical_phonon_at_Γ_(negative_if_imaginary)_by_a_learned_potential_in_cm⁻¹": 129, "highest_phonon_at_Γ_without_the_LO_shift_by_a_learned_potential_in_cm⁻¹": 129, "lowest_phonon_among_the_waves_that_double_the_cell_(negative_if_imaginary)_by_a_learned_potential_in_cm⁻¹": 61, "most_imaginary_phonon_(negative_or_0_if_there_is_none)_by_a_learned_potential_in_cm⁻¹": 0, "top_of_the_phonon_spectrum_by_a_learned_potential_in_cm⁻¹": 151, "mean_phonon_frequency_by_a_learned_potential_in_cm⁻¹": 105, "ratio_of_the_lowest_phonon_gap's_upper_edge_to_its_lower_(1_if_there_is_no_gap)_by_a_learned_potential": 1, "zero-point_energy_by_a_learned_potential_in_meV_per_atom": 19.6, "vibrational_entropy_at_298_K_by_a_learned_potential_in_J/(K·mol_of_atoms)": 43.6, "harmonic_heat_capacity_at_298_K_by_a_learned_potential_in_J/(K·mol_of_atoms)": 24.4}, "structure": {"cell": {"a": 6.078}, "sites": [["Eu", "4a", 0, 0, 0], ["Se", "4b", 0.5, 0.5, 0.5]], "relaxed_in": "r²SCAN+rVV10", "starting_structure": "a measured one from the Crystallography Open Database"}, "notes_on_the_results": {"notes": ["Harmonic phonons in the learned potential PET-OMat, which learned PBE, from moving each atom in a supercell at least 21 Å across. The potential itself relaxed the crystal, to 28.76 Å³ per atom, and every value here is for that structure, which DFT didn't relax. PET-OMat takes no spins as input, and learned mostly from parallel ones.", "Stability: no mode is imaginary at the wavevectors that were calculated, and the interpolation finds none between them, though it can miss a weak instability to a uniform strain.", "At Γ the optical modes are at 129 (×3) cm⁻¹. The whole spectrum's top is 151 cm⁻¹.", "On the zone's boundary, where a wave doubles the cell, the lowest mode at each point is 61 cm⁻¹ at X and 79 cm⁻¹ at L. The softest has 74% of its kinetic energy on Eu and 26% on Se, and moves the atoms mostly across the wavevector. Eu moves furthest.", "The spectrum has no gap wider than 6 cm⁻¹.", "The mean frequency is 105 cm⁻¹. By element it is 86 for Eu and 124 for Se. At 298 K the root-mean-square displacement along one axis is 0.097 Å for Eu and 0.095 Å for Se.", "The zero-point energy is 19.6 meV per atom, and the vibrational free energy, with it, is −56 meV per atom at 298 K, −222 at 600 K and −503 at 1000 K. At 298 K the entropy is 43.6 and the heat capacity at constant volume 24.4 J/(K·mol of atoms), which is 98% of 3R. These leave out anharmonicity, thermal expansion and any part of the electrons or spins.", "Along (ζ, 0, 0), ζ = 0: 0 (×3), 129 (×3); ζ = 1/4*: 24 (×2), 53, 130 (×2), 136; ζ = 1/2: 44 (×2), 90, 132 (×2), 138; ζ = 3/4*: 57 (×2), 94, 133 (×2), 140; ζ = 1: 61 (×2), 85, 134 (×2), 144.", "Along (ζ, ζ, 0), ζ = 0: as above; ζ = 1/4: 34, 49, 64, 127, 131, 143; ζ = 1/2: 62, 79, 107, 124, 136, 142; ζ = 3/4: 73, 79, 88, 130, 140, 142; ζ = 1: 61 (×2), 85, 134 (×2), 144.", "Along (ζ, ζ, ζ), ζ = 0: as above; ζ = 1/8*: 29 (×2), 39, 129 (×2), 137; ζ = 1/4*: 54 (×2), 75, 127 (×2), 148; ζ = 3/8*: 72 (×2), 106, 125 (×2), 150; ζ = 1/2: 79 (×2), 121, 123 (×2), 147."]}, "run_times": {"this_calculation": ["The learned potential PET-OMat, relaxation, and finite-displacement phonons in a supercell (256 atoms, 12 displacements): 17 s on 4 vCPUs (AMD EPYC).", "phonopy, phonon spectrum and thermal properties from given force constants (2 atoms): 2 s on 4 vCPUs (Intel Xeon).", "phonopy, phonon dispersion from given force constants (2 atoms): 2 s on 4 vCPUs (Intel Xeon).", "Together these used 84 vCPU-seconds."]}}